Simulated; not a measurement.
{"formula": "Li2CrCl4", "space_group": "C2/m", "property": "relaxed structure and formation energy", "method": {"name": "r²SCAN+U (U = 1 eV on Cr)", "program": "dft", "known_error": "On oxides and halides with a U in our tests, it missed measured formation enthalpies by 0.03 eV per atom and volumes by 1% on average. Its competing phases and elements may have used one too. Put on one zero, their energies agreed within 0.13 meV per atom in nine of ten, but about one magnetic run in fifty ended in another state."}, "notes": ["A learned potential took the relaxation's first steps, and DFT finished it. No distortion of lower symmetry was looked for, except any that an order of spins or orbitals brings, so the crystal may be unstable against one.", "The hull is built from a list of measured and predicted phases of these elements, in the same method. Most of those were relaxed by a learned potential and then loosely by DFT, which in a few left the potential's cell as it was.", "The energies of the metals with a U, and of O₂, F₂ and Cl₂, each have a shift that is fitted to measured formation enthalpies.", "A label such as Cl1 counts that element's sites, in the structure's order.", "The formation energy is relative to bcc Li, Cr's fitted energy and Cl₂'s fitted energy.", "The relaxed crystal is itself among the listed phases, one from the Materials Project.", "Its gap is called direct or indirect in the zone of the magnetic cell, which is twice as large as the crystal's primitive cell and folds its bands.", "In our tests on five chlorides and bromides, the gap in r²SCAN with a U was up to 1.5 eV too narrow.", "r²SCAN+U can choose the wrong magnetic order, or give one to a crystal that really has none."], "caution": "Some of these results are doubtful; see the notes after them.", "values": {"formation_energy_eV_per_atom": -1.75, "energy_above_hull_meV_per_atom": 7, "band_gap_eV": 1.59, "gap_is_direct": false, "least_direct_gap_eV": 1.66, "density_g_per_cm3": 2.49, "volume_Å3_per_atom": 19.82, "magnetic_order": "antiferromagnetic", "kind_of_order_is_decided_in_this_method": true, "net_moment_μB_per_formula_unit": 0.0, "dimensions_of_bonding": 3, "is_polar": false, "nearest_neighbours_Å": {"Cr–Cl": 2.4, "Li–Cl": 2.53}, "neighbours": {"Li": "6 Cl (2 at 2.53, 2 at 2.55 and 2 at 2.70 Å) [LiCl₆ octahedron, angles 84 to 96°]", "Cr": "6 Cl (2 at 2.40, 2 at 2.42 and 2 at 2.78 Å) [CrCl₆ octahedron, uneven bonds]", "Cl1": "1 Cr at 2.42 Å and 4 Li (2 at 2.55 and 2 at 2.70 Å)", "Cl2": "2 Cr at 2.40 and 2.78 Å and 2 Li at 2.53 Å"}, "shortest_distances_of_other_pairs_Å": {"Li–Cr": 3.58, "Li–Li": 3.7, "Cr–Cr": 3.73}, "lowest_mixture_of_other_formulas": [{"formula": "LiCl", "space_group": "Fm-3m", "share_of_atoms": 0.571, "formation_energy_eV_per_atom": -2.059, "structure_is_from": "the Materials Project"}, {"formula": "CrCl2", "space_group": "Cmc2_1", "share_of_atoms": 0.429, "formation_energy_eV_per_atom": -1.352, "structure_is_by_analogy": true}], "energy_above_that_mixture_meV_per_atom": 6}, "measured": ["Measured on Li2CrCl4 (C2/c): volume 20.39 Å³/atom (diffraction)."], "structure": {"cell": {"a": 7.393, "b": 10.086, "c": 3.727, "beta": 93.33}, "sites": [["Li", "4e", 0.25, 0.25, 0], ["Cr", "2c", 0, 0, 0.5], ["Cl", "4h", 0, 0.2396, 0.5], ["Cl", "4i", 0.2427, 0, 0.9558]], "relaxed_in": "r²SCAN+U (U = 1 eV on Cr)", "before_relaxation": {"source": "a calculated one from the Materials Project", "space_group": "C2/m", "cell": {"a": 7.487, "b": 10.154, "c": 3.798, "beta": 95.47}, "sites": [["Li", "4e", 0.25, 0.25, 0], ["Cr", "2c", 0, 0, 0.5], ["Cl", "4h", 0, 0.2368, 0.5], ["Cl", "4i", 0.2418, 0, 0.9643]]}}, "notes_on_the_results": {"notes": ["Through its 6 Cl, Li shares edges with 4 Li and 4 Cr, and corners with 6 Li (Li–Cl–Li 172 to 176°). Through its 6 Cl, Cr shares edges with 8 Li and 2 Cr.", "The crystal lies 7 meV per atom above another structure of this formula, one from the Materials Project in space group C2/c. That structure has a formation energy of −1.757 eV per atom and 20.6 Å³ per atom, and is listed with 14 atoms in its primitive cell. On its own mesh of k-points, that structure's gap is 1.7 eV in r²SCAN+U (a full calculation may find another magnetic order, and a gap that differs by about 1 eV). The Materials Project or the COD lists a sample in that space group.", "The CrCl₂ in the mixture lies 4 meV per atom below a measured form, which is in space group Pnnm (COD 2310476).", "Occupations of the d shells' natural orbitals, out of 1 for each spin, with U = 1 eV on Cr: Cr, majority 0.99 × 3, 0.98, 0.28 and minority 0.17, 0.09, 0.05, 0.04 × 2.", "The electrons with a U may settle in several states, and this is the lowest that a search found in this cell."]}, "run_times": {"relaxation_and_ground_state": ["r²SCAN+U single point, 14 runs (spin-polarised): from 9 s (7 atoms, 80 k-points, light settings) to 33 s (7 atoms, 128 k-points, light settings) on 4 vCPUs (AMD EPYC), summing to 3.5 min.", "r²SCAN+U single point, 5 runs (spin-polarised): from 7 s (14 atoms, 40 k-points, light settings) to 12 s (28 atoms, 32 k-points, light settings) on 16 vCPUs (AMD EPYC), summing to 48 s.", "r²SCAN+U search for the lowest filling of the orbitals, 2 runs (spin-polarised, light settings): 8 s (14 atoms, 2×2×2 k-mesh) and 11 s (7 atoms, 16 k-points) on 4 vCPUs (AMD EPYC).", "r²SCAN+U relaxation, 2 runs (spin-polarised): 10 s (7 atoms, 72 k-points, 6 steps) and 16 s (14 atoms, 144 k-points, 5 steps) on 16 vCPUs (AMD EPYC).", "r²SCAN+U single point with band energies, 3 runs (14 atoms, 144 k-points, spin-polarised): from 8 s (bands at 10 k-points) to 17 s (bands at 77 k-points) on 16 vCPUs (AMD EPYC), summing to 37 s.", "Together these used 45 vCPU-minutes."]}}